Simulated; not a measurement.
{"formula": "Ca3Zn3Te2O12", "space_group": "Ia-3d", "property": "point defect", "of": {"defect": "Zn on Ca's site"}, "method": {"name": "DD-RSH-CAM supercell at one k-point, with the atoms held where r²SCAN left them after a search in PBEsol, and corrected for its size", "program": "VASP 6.6.1, with our DFT code for the band gap and the permittivities, and pydefect 0.10.1 for the correction"}, "notes": ["VASP then ran DD-RSH-CAM on four of the defect's structures and on the perfect cell, with the atoms held. Those are the states that were stable in r²SCAN or might become so, and the hybrid hasn't tested any other charge. The valence-band top is the perfect cell's highest level, moved by r²SCAN's step from its k-point to the true top, and the gap of 6.0 eV is DD-RSH-CAM's by our DFT code. These values leave out spin–orbit coupling, which hardly changes the ground state's gap. DD-RSH-CAM's share of exact exchange falls from 100% at short range to 28% at long range, which is the inverse of the crystal's electronic permittivity, and is half way between at 0.3 Å.", "An electron that might trap itself beside it wasn't sought. This Zn has no valence electron left to give once the defect's charge is 0, so at +2 the further holes are on the host's atoms. Only the nearest neighbours are listed, so longer bonds may be left out.", "The remaining notes are on the crystal's structure and ground state.", "The gap in r²SCAN is typically 20 to 30% too narrow, by our tests."], "caution": "Some of these results are doubtful; see the notes after them.", "structure": {"cell": {"a": 12.575}, "sites": [["Ca", "24c", 0.125, 0, 0.25], ["Zn", "24d", 0.375, 0, 0.25], ["Te", "16a", 0, 0, 0], ["O", "96h", 0.0268, 0.0499, 0.6429]], "relaxed_in": "r²SCAN", "starting_structure": "a measured one from the Crystallography Open Database"}, "values": {"host_band_gap_eV": 6.01, "stable_charges": [2, 1, 0], "transition_levels": [{"charges": "+2/+1", "above_valence_band_eV": 1.1, "below_conduction_band_eV": 4.92}, {"charges": "+1/0", "above_valence_band_eV": 1.71, "below_conduction_band_eV": 4.3}]}, "ground_state": {"method": "r²SCAN", "program": "our DFT code", "energy_above_hull_meV_per_atom": 0, "magnetic_order": "none"}, "notes_on_the_results": {"notes": ["Charges from +4 to −2 were calculated, in a supercell of 80 atoms whose images lie 10.9 Å apart. There, at one mean-value k-point, away from Γ, VASP relaxed 24 defect structures with PBEsol, and then, with r²SCAN, the best at each charge that the defect held. A relaxation stops, often at its first step in the second functional, once it is predicted to gain under 4 meV more in the first or 8 meV in the second, and that gain is counted. One that runs out of steps may have up to 50 meV left. The size correction (after Kumagai and Oba) uses a static permittivity of 10.1.", "As the Fermi level rises through the gap, the defect's charge goes from +2 to +1, then 0. (+2/+1) lies 1.10 eV above the valence-band top and 4.92 eV below the conduction-band bottom. (+1/0) lies 1.71 eV above the valence-band top and 4.30 eV below the conduction-band bottom. No negative state was found to be stable in the gap.", "Counting from the valence-band top, the study from r²SCAN's energies, in HSE06's gap of 4.2 eV, has (+1/0) at 0.83 eV. That puts (+1/0) 3.40 eV below HSE06's conduction-band bottom. That study's energy at a charge of +1 isn't plain r²SCAN's, whose self-interaction tends to spread a carrier. The trapped hole's energy is taken from its orbital, as calculated in the same structure without that carrier.", "At a charge of 0, it has 5 O at 2.15 to 2.29 Å, where Ca had 8 O at 2.42 to 2.55 Å (of which 3 O are now 2.68 to 3.10 Å away), and lies 0.5 Å off the site. At a charge of +1, with one unpaired electron and 77% of the atoms' spin on one O, it has 6 O at 2.11 to 2.56 Å, where Ca had 8 O at 2.42 to 2.55 Å (of which 2 O are now 3.02 to 3.43 Å away), and lies 0.6 Å off the site. At a charge of +2, it has 6 O at 2.10 to 2.31 Å, where Ca had 8 O at 2.42 to 2.55 Å (of which 2 O are now 3.04 to 3.10 Å away), and lies 0.5 Å off the site, and one O atom has moved 1.3 Å towards the defect's site, and two O have formed a bond of 1.56 Å.", "At a charge of +1, DD-RSH-CAM leaves a force of 1.8 eV/Å, net of any in the perfect cell, on an atom, so that state might gain up to some tenths of an eV by relaxing. With self-interaction taken out, the study in r²SCAN traps a hole 0.83 eV from the valence-band top, at a charge of +1. Methods can differ by half an eV or more on such a carrier, even on one structure.", "In the study in r²SCAN, the last hole at a charge of +2 is bound hardly more deeply, if at all, than one that traps itself in the perfect crystal, which gains 0.45 eV with its self-interaction avoided. So it may belong or pass to the host, and that charge may not be stable. In our tests on nine oxides of Zn, Cd or main-group metals, DD-RSH-CAM's gap was always wider than the measured one, by 0.7 eV on average. So this gap may be too wide, and levels may lie nearer one edge or both than is given."], "on_the_method": {"known_error": "This sort of defect wasn't checked systematically, but donors' levels deeper than 0.1 eV were 0.4 eV from measured ones on average, and anion vacancies' 0.2 eV."}}, "run_times": {"this_property": ["Our DFT code, r²SCAN DFPT permittivity and Born charges with their ground state (80 atoms, 3×3×3 k-mesh, further k-points of its own for the field's response): 63 s on 16 vCPUs (AMD EPYC).", "Our DFT code, RPA@r²SCAN dielectric matrix at one q-point with its ground state (80 atoms, 1 k-point, 4,148 empty bands, 100 eV screening cutoff): 8.2 min on 16 vCPUs (Intel Xeon).", "Our DFT code, DD-RSH-CAM single point (80 atoms, 2×2×2 k-mesh): 6.9 min on 32 vCPUs (Intel Xeon).", "Our DFT code, r²SCAN single point (80 atoms, 3×3×3 k-mesh): 11 s on 16 vCPUs (AMD EPYC).", "Our DFT code, HSE06 single point (80 atoms, 2×2×2 k-mesh): 2.8 min on 32 vCPUs (AMD EPYC).", "Our DFT code, r²SCAN single point with band energies (80 atoms, 3×3×3 k-mesh, bands at 4 k-points): 17 s on 16 vCPUs (AMD EPYC).", "Our DFT code, r²SCAN DFPT Γ-point phonons, permittivity and Born charges with their ground state (80 atoms, 3×3×3 k-mesh, further k-points of its own for the field's response): 24 min on 16 vCPUs (Intel Xeon).", "pydefect, finite-size charge corrections, 37 runs: 1 to 4 s each on 4 vCPUs, summing to 81 s.", "Its runs, timed or not, include those on the perfect crystal, and the semilocal search for the defect's structures."]}}